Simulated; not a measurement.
{"formula": "Sr2CaMoN4", "space_group": "Pmn2_1", "property": "piezoelectric response", "method": {"name": "r²SCAN, from the Berry phases and stresses of strained cells, the Born charges and the vibrations at Γ, at 0 K", "program": "dft", "known_error": "In our tests of r²SCAN on three crystals like wurtzite, d₃₃ was 2 to 20% from the measured one, and a soft crystal's coefficients, or those whose electrons' and atoms' parts largely cancel, can be much further off."}, "notes": ["The coefficients are the independent ones of one domain, in Voigt's notation, with x along a and y in the plane of a and b. e is for a held strain, and d for a free crystal. Both change sign in the inverted crystal.", "The remaining notes are on the crystal's structure and ground state.", "The gap in r²SCAN is typically 20 to 30% too narrow, by our tests."], "values": {"largest_longitudinal_e_C_per_m2": null, "largest_longitudinal_d_pC_per_N": null, "largest_shear_d_pC_per_N": null, "size_of_hydrostatic_d_pC_per_N": null, "largest_longitudinal_g_mV_m_per_N": null, "largest_thickness_coupling_k2_percent": null, "largest_shear_thickness_coupling_k2_percent": null, "largest_clamped_film_e31f_C_per_m2": null, "largest_harvesting_figure_GPa": null, "e_C_per_m2": null, "d_pC_per_N": null}, "structure": {"cell": {"a": 7.679, "b": 6.891, "c": 5.567}, "sites": [["Sr", "4b", 0.2437, 0.1753, 0], ["Ca", "2a", 0, 0.3581, 0.4923], ["Mo", "2a", 0, 0.6703, 0.9641], ["N", "2a", 0, 0.411, 0.0662], ["N", "2a", 0, 0.6623, 0.6357], ["N", "4b", 0.2098, 0.8035, 0.0379]], "relaxed_in": "r²SCAN", "starting_structure": "a calculated one from the Alexandria database"}, "ground_state": {"method": "r²SCAN", "program": "dft", "energy_above_hull_meV_per_atom": 67, "magnetic_order": "none"}, "notes_on_the_results": {"notes": ["No reliable coefficients were found. With the atoms free, the lowest eigenvalue of the elastic constants, which counts a shear's constant twice, is −13.1 GPa, and still −6.4 GPa with the vibrations and strains stiffened by their likely error, so in this method the structure is mechanically unstable. The lowest eigenvalue belongs to the strain ε₆, with x along a and y in the plane of a and b. What the strained cells gave in r²SCAN follows. Those numbers are for a cell that is held in this shape, and don't count as results. Elastic constants, with the atoms free and no field: C₁₁ = 112, C₁₂ = 77.8, C₁₃ = 59.9, C₂₂ = 129, C₂₃ = 74.6, C₃₃ = 77.8, C₄₄ = 44.7, C₅₅ = 41.8 and C₆₆ = −6.5 GPa. Piezoelectric stress coefficients, with x along a and y in the plane of a and b: e₁₅ = 0.34, e₂₄ = 0.20, e₃₁ = 0.45, e₃₂ = 0.64 and e₃₃ = −1.39 C/m²."]}, "run_times": {"this_property": ["r²SCAN DFPT Γ-point phonons, permittivity and Born charges with their ground state (16 atoms, 48 k-points, further k-points of its own for the field's response): 64 s on 16 vCPUs (Intel Xeon).", "r²SCAN single point with Berry-phase polarisation, 7 runs (16 atoms, 80 k-points): 35 to 48 s each on 4 vCPUs (Intel Xeon), summing to 4.9 min.", "Together these used 37 vCPU-minutes."]}}